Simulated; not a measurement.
{"formula": "BaMgZnV2O8", "space_group": "Iba2", "property": "electric field gradients and quadrupole couplings", "method": {"name": "r²SCAN", "program": "dft", "known_error": "In our tests on 74 crystals, 83 quadrupole couplings of various elements lay typically 10% from the measured ones, and within 25% four times in five, though small ones can be far off."}, "notes": ["The gradients are for atoms at rest. Vzz is the tensor's principal value of largest size. A coupling is the size of eQVzz/h, for the isotope's tabulated quadrupole moment Q (Stone, IAEA, INDC(NDS)-0833, 2021). A site's number counts its element's sites in the structure's order.", "The remaining notes are on the crystal's structure and ground state.", "In our tests on thirteen oxides of pentavalent V, the gap in r²SCAN was from 13% narrower than the measured one to 30% wider, and more often wider."], "caution": "Some of these results are doubtful; see the notes after them.", "values": {"sites": {"Ba": {"Vzz_1e21_V_per_m2": -1.1, "asymmetry": 0.07, "isotope": "137Ba", "quadrupole_coupling_size_MHz": 6.28, "highest_NQR_line_MHz": 3.14}, "Mg": {"Vzz_1e21_V_per_m2": -0.86, "asymmetry": 0.55, "isotope": "25Mg", "quadrupole_coupling_size_MHz": 4.14, "highest_NQR_line_MHz": 1.18}, "Zn": {"Vzz_1e21_V_per_m2": -2.43, "asymmetry": 0.5, "isotope": "67Zn", "quadrupole_coupling_size_MHz": 7.18, "highest_NQR_line_MHz": 2.06}, "V1": {"Vzz_1e21_V_per_m2": -0.97, "asymmetry": 0.98, "isotope": "51V", "quadrupole_coupling_size_MHz": 1.22, "highest_NQR_line_MHz": 0.234}, "V2": {"Vzz_1e21_V_per_m2": 1.35, "asymmetry": 0.6, "Vzz_axis": "at 42° to its shortest bond (to O)", "isotope": "51V", "quadrupole_coupling_size_MHz": 1.7, "highest_NQR_line_MHz": 0.351}, "V3": {"Vzz_1e21_V_per_m2": 1.18, "asymmetry": 0.78, "Vzz_axis": "at 34° to its shortest bond (to O)", "isotope": "51V", "quadrupole_coupling_size_MHz": 1.49, "highest_NQR_line_MHz": 0.298}, "O1": {"Vzz_1e21_V_per_m2": 2.17, "asymmetry": 0.57, "isotope": "17O", "quadrupole_coupling_size_MHz": 1.35, "highest_NQR_line_MHz": 0.382}, "O2": {"Vzz_1e21_V_per_m2": 2.85, "asymmetry": 0.13, "isotope": "17O", "quadrupole_coupling_size_MHz": 1.76, "highest_NQR_line_MHz": 0.528}, "O3": {"Vzz_1e21_V_per_m2": 2.87, "asymmetry": 0.57, "isotope": "17O", "quadrupole_coupling_size_MHz": 1.78, "highest_NQR_line_MHz": 0.504}, "O4": {"Vzz_1e21_V_per_m2": 3.75, "asymmetry": 0.74, "isotope": "17O", "quadrupole_coupling_size_MHz": 2.32, "highest_NQR_line_MHz": 0.641}, "O5": {"Vzz_1e21_V_per_m2": 3.74, "asymmetry": 0.41, "isotope": "17O", "quadrupole_coupling_size_MHz": 2.31, "highest_NQR_line_MHz": 0.674}, "O6": {"Vzz_1e21_V_per_m2": 3.55, "asymmetry": 0.64, "isotope": "17O", "quadrupole_coupling_size_MHz": 2.19, "highest_NQR_line_MHz": 0.617}, "O7": {"Vzz_1e21_V_per_m2": 2.78, "asymmetry": 0.13, "isotope": "17O", "quadrupole_coupling_size_MHz": 1.72, "highest_NQR_line_MHz": 0.514}, "O8": {"Vzz_1e21_V_per_m2": 2.16, "asymmetry": 0.49, "isotope": "17O", "quadrupole_coupling_size_MHz": 1.34, "highest_NQR_line_MHz": 0.385}}}, "structure": {"cell": {"a": 8.422, "b": 12.449, "c": 12.438}, "sites": [["Ba", "8c", 0.1247, 0.2499, 0], ["Mg", "8c", 0.1262, 0.0819, 0.33], ["Zn", "8c", 0.1241, 0.4179, 0.6664], ["V", "4a", 0, 0, 0.0791], ["V", "4b", 0, 0.5, 0.4187], ["V", "8c", 0.249, 0.1697, 0.7496], ["O", "8c", 0.0966, 0.0867, 0.4969], ["O", "8c", 0.0972, 0.4127, 0.5007], ["O", "8c", 0.1171, 0.0908, 0.8219], ["O", "8c", 0.1179, 0.4074, 0.1757], ["O", "8c", 0.1328, 0.0732, 0.1574], ["O", "8c", 0.1319, 0.4269, 0.8409], ["O", "8c", 0.1517, 0.2512, 0.662], ["O", "8c", 0.1548, 0.2478, 0.3363]], "relaxed_in": "r²SCAN", "starting_structure": "a calculated one from the Materials Project"}, "ground_state": {"method": "r²SCAN", "program": "dft", "energy_above_hull_meV_per_atom": 0, "magnetic_order": "none"}, "notes_on_the_results": {"notes": ["By Löwdin's projections, V1's d orbitals hold 3.27 electrons, and dxy + dx²−y² − (dxz + dyz)/2 − dz² is +0.03, with z along the axis of Vzz; V2's d orbitals hold 3.27 electrons, and dxy + dx²−y² − (dxz + dyz)/2 − dz² is −0.01, with z along the axis of Vzz; V3's d orbitals hold 3.27 electrons, and dxy + dx²−y² − (dxz + dyz)/2 − dz² is −0.01, with z along the axis of Vzz. These counts move charge from anions to cations, so they compare only between sites with like neighbours, and to about 0.03 electron. A positive imbalance makes Vzz more positive, but uneven p orbitals, which aren't counted, often outweigh it.", "Where the asymmetry is near 1, Vzz's sign and axis say little."]}, "run_times": {"this_property": ["r²SCAN single point with electric field gradients (52 atoms, 75 k-points): 46 s on 16 vCPUs (AMD EPYC).", "r²SCAN single point (52 atoms, 75 k-points): 68 s on 16 vCPUs (AMD EPYC).", "Together these used 30 vCPU-minutes."]}}